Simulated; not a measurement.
{"film": "HfN", "face": "HfN(100)", "precursor": "Hf(CH3O)(MeCp)2(CH3)", "co_reactants": ["N2H4"], "abbreviations": {"MeCpH": "1-methylcyclopentadiene, C6H8", "MeCp": "methylcyclopentadienyl, C6H7"}, "about": "A calculated cycle of thermal atomic layer deposition (ALD), in growth on one face of the film itself, so it says nothing of nucleation on another material. Its values are calculated, and use a measurement only where they say so. The precursor and the process may never have been tried, and volatility wasn't calculated. * marks an adsorbed species, (g) a gas and (s) a solid. Formulas show which atoms are joined, and no multiple bonds.", "caveat": "In rev-vdW-DF2's tests of this slab with Cl, CO and an adatom, a finer k-mesh than the energies' moved an energy of adsorption by up to 0.02 eV (1.1%), a wider cell (where the site was the same) by 0.01 eV (0.6%), and more held layers by 0.07 eV (3.0%), where the percentages are of those energies' mean size. Its low work function can bring the program's warning of density in the vacuum, but 7.5 Å more vacuum moved the energies of NH₃, NH₂ and Br by at most 0.001 eV (0.1% of their binding). Vibrations are taken on a rigid slab, so by the reduced mass the stretch of a bond to one of its N, other than H's, can be a quarter or more too low.", "series": ["Thermal ALD on HfN(100) with N2H4, in which the metal's precursor changes", "Thermal ALD on HfN(100) from Hf(CH3O)(MeCp)2(CH3), in which the co-reactant changes", "Thermal ALD from Hf(CH3O)(MeCp)2(CH3) and N2H4, in which the film or its face changes"], "conditions": "Hf(CH3O)(MeCp)2(CH3) at 10 Pa for 2 s, then N2H4 at 100 Pa for 10 s, each followed by 5 s in vacuum.", "method": {"slab": "The slab was cut from the crystal at rev-vdW-DF2's lattice (a = 4.529 Å), and is 6.9 Å thick, with its lowest 50% of atoms held and Hf and N outermost. In rev-vdW-DF2 it had the lowest surface energy of 6 endings with the film's own formula, of 6 low-index faces that aren't polar, each in its smallest cell.", "dft": "Plane-wave PAW DFT in our DFT code. Each adsorbed fragment and each step was calculated alone on a slab about 11 to 14 Å wide. Learned potentials proposed poses and paths, and rev-vdW-DF2 gave the structures and the adsorbates' harmonic vibrations. r²SCAN+rVV10, optB88-vdW and RPBE are single points on those. optB88-vdW is close kin to rev-vdW-DF2, so their agreement shows little. RPBE has no dispersion, and can leave a molecule unbound on those structures, which acts as a false barrier to its landing, so its kinetics means little for bulky precursors.", "network": "The steps were listed by rule: the loss of each ligand, the scissions of small fragments, chosen transfers of H and of ligands, and the ways to volatile products. A step outside that list may be faster. A metal complex or silane that any of our cycles doses is taken only in the pose in which it lands, even where a step makes it on the face. Some have a form that is lower by 0.2 to about 2 eV, so such a step can be far too slow. A larger ligand breaks down only by the one or two routes that a rough search with the learned potential PET-MAD found easiest, and takes H in one order. That choice matters: for one Ru precursor, adding other cycles' carbon fragments cut the growth 7 to 600 times, and the precursor's own deposition thousands of times. On a nitride the metal can also take one NH3, or a fragment of it, which may have fewer H as ligands leave. It keeps that while its other ligands leave in one assumed order. The metal and its N then join a nitride as at a kink, bare or with one adsorbed O, or in the further run with one halogen, and nitrides can grow in every run. No N bridges two adsorbed metal atoms, and the slab's own N can be bonded to, but leaves only by way of the solid. An amine or a hydrazine gives the metal N only by breaking on the face. For crowding, species with only N, H and the metal count as a co-reactant's, whichever reactant brought their N.", "rates": "Harmonic transition-state theory, on the adsorbates' own modes less a saddle's lowest, with those under 50 cm⁻¹ raised to that, and ideal gases with their full entropy. There's no tunnelling, and equivalent paths count once. Diffusion and a molecule's landing in its adsorbed state are assumed to have no barrier. An atom joins or leaves a solid, with no barrier, as a bare adatom. On a flat face a lone one usually lies well above the solid, so the last ligand may leave more easily at a real step or island. A metal atom can also do so with one of the face's O, as at a kink, and in a further run with one halogen. Either can give etching, which may or may not be real. Where DFT's layers of a compound film's own elements, or of Al or Zn, gather into islands, atoms also pass straight between those and the solids, which can speed etching as well as growth, though a step's values are a lone adatom's. Other atoms first have to leave theirs.", "simulation": "Our own mean-field rate equations, with 15 sites a nm² and nothing fitted to measurements, ran from the clean face for up to 100 cycles. Residues can go on building up for thousands, so even a growth that isn't marked as still changing may later fall, or stop. By-products never return, one with a metal, Si or B but no C or H leaves no faster than its vapour pressure in that functional allows (where it isn't also a reactant, and the calculated solids and 100 Pa of O2 can make it up; RPBE's is often many powers of ten above the others', and can give false etching), and the face keeps its structure. In a cycle, residues stay on top and block the face, and a solid that their chemical potentials favour is only noted. The precursor was also run by itself, on the steps that all its cycles on this face share, and once more with its metal's carbides, nitrides, oxides and phosphides free to grow and one atomic layer of the film within reach. Any carbon of its own can also become graphite, with no barrier, in a third such run, and in no other. In those three its own O, and its N except on a nitride, are crowded as its other fragments are. No other solid has a surface of its own, so the model can miss the growth of an oxide that ends a real window. The cycles ended sooner only where they repeated exactly, or were very slow to integrate. Any others are marked as still changing if their deposit varied by over 5% plus 0.005 atoms a nm² in the last 30, unless they swing. A swing's mean can depend on the time steps. The metal and each calculated compound of the film's two elements can grow, with no barrier to nucleation or to mixing, though a bare metal atom reaches a compound only through its pure solid, and one atomic layer of the earlier film can react in each cycle, or in the whole of a reactant's run by itself. Many windows rest on that depth. Bare foreign adatoms that are under 1e-20 a site name no solid, unless the face also holds islands of them, or bare carbon chains.", "crowding": "A fragment's binding weakens as in DFT's layers of it, or of one with the same two or more atoms other than H, and steeply beyond the densest, which a small cell can make too sharp for a large ligand. Any other, and NH3, is raised by the layer's spreading pressure times its van der Waals footprint, and if it's volatile by at most its binding. Any attraction in DFT's layers is left out, unless single atoms gather into islands. A gas with a calculated vapour pressure counts as volatile above 1e-4 Pa, a sharp switch that can itself start or stop the growth. Only this cycle's own layers lend their curves, so another cycle on this face may crowd the same fragment differently. A molecule that may lie on top of the layer takes almost no room, so one that evaporates slowly can pile up past a layer. A metal complex's saddle is raised as its reactants are, and any other by the mean of its two sides. There are no hydrogen bonds between unlike species, so NH3 and H2O are hindered too much. In 5678 of our rev-vdW-DF2 calculations of a fragment or a saddle in a layer of another, made after this rule was chosen, the mean rise was 0.52 eV, and 0.80 eV by this rule, whose mean error was 0.50 eV (77% of the rises' mean size). 40% of those layers were of O, CO, Cl or F, and 75% on pure metals. A full layer can jam, since a step's products need their whole size in it, which can give a false lack of growth. Growth can be very sensitive to those sizes: making one residue 7% smaller cut one cycle's a hundredfold, and giving fragments that differ only in H their own sizes, in place of one, moved some onsets by over 200 K, in several functionals alike. The model also assumes that H crowds only H, that bare metal atoms crowd only each other, that a co-reactant's own O, N, halogen, Si, B, Al or Zn species crowd only each other (but for O beside a halide or oxide precursor), and that all the rest crowd each other. In DFT's layers those groups do crowd each other. The assumption stands in for a real layer's defects and for reactions on top of it, so the groups' amounts can add up to more than a real face holds. One further run has a single group. Where a layer was calculated in two cells, and its lone fragment binds more strongly in the wider one than in the narrower, that gain is left out, as is any smaller repulsion."}, "checks_against_measurements": ["This model missed our pass mark against published processes (70% of each outcome right, and temperatures within 50 K, better than guessing their median and 75% in order). So did an earlier version, whose cases guided its changes. It ran at its own doses, on flat faces, and is fitted to no case, but wasn't built blind to any. Growth counted, self-limited or not, at any temperature that the paper tried, unless one foreign solid stayed favoured. The figures are rev-vdW-DF2's. Its new cases are too few for a pass. Of 6 processes that grew the metal, it grew it in 3, but all of those are just old cases with one more dose. In 6 that grew an oxide or a nitride, it grew no metal, but nothing else either. For 7 precursors, its temperatures of decomposition were a mean 219 K from the published ones (42% of the absolute temperature; +162 K with its sign), or 120 K (23%; +40 K) if their carbon can become graphite, against 85 K for guessing their median. Many of the published ones are only upper bounds, and one is disputed. On the old cases, which are no test of the changes, it grew the metal in 19 of the 24 that did (RPBE in 4, and rev-vdW-DF2 in 2 if every adsorbate crowds every other), and wrongly in 3 of the 11 that didn't. It was off by 78 K (16%; +58 K) in 18 lowest reported temperatures of growth, against 47 K for guessing, and by 267 K (50%; +255 K) in 8 of decomposition, or 126 K (24%; +37 K) with graphite, against 86 K. Temperatures outside 50 to 650 °C count as those ends, and without graphite 9 of the 15 precursors didn't decompose below 650 °C. Most of the processes that grew the metal burn the ligands of Ru, Rh or Ir, and none confirms the model's growth from a chloride, or of a silicide or an aluminide.", "The model also missed our pass mark on published processes for Co, Cu, Ni, Pt, W and four nitrides, with no silicide or aluminide among them. They were listed beforehand, but the model was then changed after runs on closely related cycles, and a few weren't calculated. In rev-vdW-DF2 it grew the metal in 13 of 15 that did (7 if every adsorbate crowds every other, and 4 in RPBE), though two of those were only a Cu precursor's own decomposition. The count stayed at 13 until more of nitrogen's steps were added, which made it 14, but that came after these results had been seen, so the gain is no test. It grew the metal in just 2 of 12 more that had been set aside as poorer tests. It grew a conducting nitride in 2 of 10 that did, and only from 450 °C. Of 28 that gave an oxide, another nitride or nothing, it wrongly grew the conductor in 11 (4 with that crowding), and nothing in 14. With O₂ or O₃ as the only co-reactant, all 12 processes of Co, Cu, Ni and W really gave oxides, but it gave the metal in 7. It was off by a mean 122 K (23% of the absolute temperature; +89 K with its sign) in 11 lowest reported temperatures of growth, most of all on the nitrides, against 79 K for guessing their median. In 11 temperatures of decomposition, many only bounds and none on Cu or Ni, it was off by 264 K (51%; +264 K), or 135 K (26%; +84 K) with graphite, against 66 K. Those figures count as 650 °C the 2 that didn't grow below that, and the 7 that didn't decompose (1 with graphite).", "Against the tabulated enthalpies of 26 whole reactions of 12 precursors (halides, carbonyls and RuO₄), for each molecule of precursor, the mean absolute error was 1.57 eV (47% of the mean size) in rev-vdW-DF2, 1.59 (47%) in r²SCAN+rVV10, 1.94 (57%) in optB88-vdW and 1.76 (52%) in RPBE. Every one was too far uphill in every method, so the methods' spread doesn't show this error. VASP repeated three of them in all but RPBE, and was a further 0.05 to 0.36 eV uphill (2% to 13% of the error). In rev-vdW-DF2, 93 differences between them of over 0.3 eV (5.1 on average) were 15% off, and 95% had the right sign. So rev-vdW-DF2 missed our pass mark (0.5 eV and 15%). For 3 that burn two precursors' ligands, the mean absolute error was 5.53 eV (8.9% of the mean size) in rev-vdW-DF2, 4.46 (7.1%) in r²SCAN+rVV10, 5.67 (9.1%) in optB88-vdW and 4.88 (7.8%) in RPBE. So rev-vdW-DF2 missed our pass mark (the same).", "Against 15 barriers of small molecules on Ru, Rh, Ir and NiAl, derived from measurements (three are those of functionals that match molecular beams, one of them RPBE), the mean absolute error was 0.41 eV (46% of the mean size) in rev-vdW-DF2, 0.50 (55%) in r²SCAN+rVV10, 0.35 (39%) in optB88-vdW and 0.16 (18%) in RPBE. On average rev-vdW-DF2 put the 7 from the gas 0.56 eV (77%) too low, the 5 splittings on the surface 0.29 eV (31%) too low and the 3 recombinations 0.28 eV (22%) too high. In rev-vdW-DF2, 29 differences between them of over 0.2 eV (0.87 on average) were 58% off, and 86% had the right sign. So rev-vdW-DF2 missed our pass mark (0.2 eV and 25%, with differences under 50% off and 85% right in sign). RPBE met it. Trends between faces are barely tested. No measured case had a halogen, a precursor or a large ligand, or was on Mo or a silicide.", "Against 9 binding energies of H, O and small molecules on Ru, Rh and Ir, derived from measurements, the mean absolute error was 0.33 eV (29% of the mean size) in rev-vdW-DF2, 0.49 (43%) in r²SCAN+rVV10, 0.33 (29%) in optB88-vdW and 0.29 (25%) in RPBE. In rev-vdW-DF2, all of them were too strong. RPBE's error is mostly that of NH₃ and two alkanes, which it binds too weakly or not at all. In rev-vdW-DF2, 7 differences between them of over 0.2 eV (0.61 on average) were 25% off, and 100% had the right sign. So rev-vdW-DF2 missed our pass mark (0.2 eV and 25%, with differences under 50% off and 85% right in sign). Trends between faces are barely tested. No measured case had a halogen, a precursor or a large ligand, or was on Mo or a compound."], "this_network": {"fragments": 106, "steps": {"with a saddle": 183, "with no saddle on their lowest proposed path": 3, "with an estimated top": 17, "left out for want of a value": 1}, "layers": 18, "left_out": ["Hf(CH3O)(MeCp)2(CH3)* + H* → Hf(CH3O)(MeCp)(CH3)* + MeCpH*"]}, "how_steps_are_given": "Each functional's list is the reaction energy and the barrier (electronic, in eV), and log10 of the rate constant per second at 200, 300 and 400 °C. All are for the bare face, and count from reactants that lie apart, so crowding changes them. A rate is the constant times each reactant's coverage, and a landing's is for one site at its dose's pressure. The bonds and the prefactor are rev-vdW-DF2's, and the prefactor goes with the electronic barrier at 300 °C. The lists of fastest steps rank only scissions, chosen transfers and desorption, and not additions or most other reverse steps, which may be faster.", "cycle": {"simulation": "rev-vdW-DF2's at 325 °C", "outcome": "unlimited growth, off the film's composition, with solid C favoured", "its last cycle's balance for each Hf atom, to two figures, without traces but with side reactions, which an endless supply of gas can make huge": "Hf(CH3O)(MeCp)2(CH3)(g) + 88000 N2H4(g) → 0.33 Hf3N4(s) + 2 cyclo[C(CH2)CHCHCHCH](g) + 0.46 C2H4(g) + CO(g) + 16000 H2(g) + 35000 N2(g) + 0.072 CH3(g) + 110000 NH3(g)", "doubt": "For its gases to leave at 325 °C, the model's crowding has to weaken their binding: cyclo[C(CH2)CHCHCHCH]'s by at least 1.0 eV. On a real face they may stay, or react in another way.", "route": "One closed route along that cycle's net flows, for one unit of Hf3N4. Others run beside it, so its net reaction needn't be the balance.", "net": {"reaction": "3 Hf(CH3O)(MeCp)2(CH3)(g) + 8/3 N2H4(g) → Hf3N4(s) + 6 cyclo[C(CH2)CHCHCHCH](g) + 3/2 C2H4(g) + 3 CO(g) + 37/3 H2(g) + 4/3 NH3(g)", "electronic energy, and free energy at 200, 300 and 400 °C with each gas at 1 bar, in eV": {"rev-vdW-DF2": [11.28, -3.61, -6.03, -8.46], "r²SCAN+rVV10": [13.14, -1.74, -4.16, -6.6], "optB88-vdW": [10.73, -4.15, -6.57, -9.01], "RPBE": [10.09, -4.79, -7.21, -9.65]}, "agreement": "The functionals agree on the sign at 300 °C, where they differ by up to 3.05 eV, or 51% of its mean size."}, "doses": [{"dose": "Hf(CH3O)(MeCp)2(CH3)", "sum": "3 Hf(CH3O)(MeCp)2(CH3)(g) + 4 NH* → Hf3N4(s) + 6 cyclo[C(CH2)CHCHCHCH](g) + 3/2 C2H4(g) + 3 CO(g) + 11 H2(g)", "steps": [{"step": "Hf(CH3O)(MeCp)2(CH3)(g) → Hf(CH3O)(MeCp)2(CH3)*", "times": "3", "rev-vdW-DF2": [-2.26, 0.0, 3.6, 3.6, 3.5], "r²SCAN+rVV10": [-2.85, 0.0, 3.6, 3.6, 3.5], "optB88-vdW": [-2.52, 0.0, 3.6, 3.6, 3.5], "RPBE": [0.3, 0.3, -6.2, -5.6, -5.1]}, {"step": "Hf(CH3O)(MeCp)2(CH3)* → Hf(CH3O)(MeCp)(CH3)* + (MeCp)*", "times": "3", "note": "Its top isn't a converged saddle, but is held where a learned potential's was.", "rev-vdW-DF2": [-0.88, 0.37, 9.2, 9.9, 10.4], "r²SCAN+rVV10": [-0.96, 0.3, 9.9, 10.5, 10.9], "optB88-vdW": [-0.91, 0.3, 9.9, 10.5, 10.9], "RPBE": [-0.95, 0.24, 10.5, 11.0, 11.3], "log10_prefactor": 13.1}, {"step": "Hf(CH3O)(MeCp)(CH3)* → Hf(MeCp)(CH3)* + CH3O*", "times": "3", "rev-vdW-DF2": [0.51, 1.2, 0.4, 2.5, 4.1], "r²SCAN+rVV10": [0.42, 1.16, 0.9, 3.0, 4.4], "optB88-vdW": [0.48, 1.15, 0.9, 3.0, 4.4], "RPBE": [0.13, 1.12, 1.3, 3.3, 4.7], "bonds_at_the_saddle": "Hf–O 3.34 Å", "log10_prefactor": 13.1}, {"step": "Hf(MeCp)(CH3)* → Hf(MeCp)* + CH3*", "times": "3", "rev-vdW-DF2": [0.82, 1.27, -1.0, 1.4, 3.1], "r²SCAN+rVV10": [0.68, 1.18, -0.1, 2.1, 3.7], "optB88-vdW": [0.71, 1.18, -0.1, 2.2, 3.7], "RPBE": [0.25, 0.99, 2.0, 3.9, 5.2], "bonds_at_the_saddle": "Hf–C 3.88 Å", "log10_prefactor": 12.5}, {"step": "CH3O* → HCHO* + H*", "times": "3", "rev-vdW-DF2": [0.35, 1.43, -1.6, 0.7, 2.4], "r²SCAN+rVV10": [0.05, 1.44, -1.8, 0.6, 2.3], "optB88-vdW": [0.2, 1.39, -1.2, 1.1, 2.7], "RPBE": [0.39, 1.52, -2.6, -0.1, 1.7], "bonds_at_the_saddle": "C–H 2.52 Å", "log10_prefactor": 13.3}, {"step": "HCHO* → HCO* + H*", "times": "3", "rev-vdW-DF2": [0.58, 1.06, 3.2, 4.9, 6.1], "r²SCAN+rVV10": [0.58, 1.13, 2.4, 4.3, 5.6], "optB88-vdW": [0.52, 1.06, 3.2, 4.9, 6.1], "RPBE": [0.57, 1.15, 2.2, 4.1, 5.5], "bonds_at_the_saddle": "C–H 1.77 Å", "log10_prefactor": 14.2}, {"step": "HCO* → CO* + H*", "times": "3", "note": "Its lowest proposed path had no saddle. Any further barrier is the height of a pose on that path over the lowest one.", "rev-vdW-DF2": [0.32, 0.78, 6.6, 8.0, 9.0], "r²SCAN+rVV10": [0.34, 0.88, 5.6, 7.2, 8.3], "optB88-vdW": [0.28, 0.82, 6.2, 7.6, 8.7], "RPBE": [0.1, 0.64, 8.1, 9.3, 10.1], "log10_prefactor": 14.9}, {"step": "CO* → CO(g)", "times": "3", "rev-vdW-DF2": [1.16, 1.16, 3.6, 5.6, 7.0], "r²SCAN+rVV10": [1.28, 1.28, 2.3, 4.5, 6.0], "optB88-vdW": [1.21, 1.21, 3.0, 5.1, 6.5], "RPBE": [0.84, 0.84, 7.0, 8.4, 9.4], "log10_prefactor": 15.8}, {"step": "CH3* → CH2* + H*", "times": "3", "rev-vdW-DF2": [0.74, 1.55, -3.0, -0.3, 1.5], "r²SCAN+rVV10": [0.5, 1.54, -2.9, -0.3, 1.6], "optB88-vdW": [0.63, 1.49, -2.4, 0.1, 1.9], "RPBE": [0.82, 1.69, -4.5, -1.6, 0.5], "bonds_at_the_saddle": "C–H 1.92 Å", "log10_prefactor": 13.3}, {"step": "2 CH2* → C2H4*", "times": "3/2", "rev-vdW-DF2": [-0.79, 0.81, 4.5, 6.1, 7.1], "r²SCAN+rVV10": [-0.55, 1.11, 1.4, 3.5, 4.9], "optB88-vdW": [-0.7, 0.87, 3.9, 5.6, 6.7], "RPBE": [-0.85, 0.92, 3.4, 5.1, 6.3], "bonds_at_the_saddle": "C–C 2.32 Å", "log10_prefactor": 13.2}, {"step": "C2H4* → C2H4(g)", "times": "3/2", "rev-vdW-DF2": [0.98, 0.98, 5.9, 7.7, 8.9], "r²SCAN+rVV10": [1.46, 1.46, 0.8, 3.5, 5.3], "optB88-vdW": [1.14, 1.14, 4.2, 6.3, 7.7], "RPBE": [0.53, 0.53, 10.7, 11.7, 12.3], "log10_prefactor": 16.3}, {"step": "2 NH* → NH2* + N*", "rev-vdW-DF2": [0.31, 0.72, 5.0, 6.1, 6.9], "r²SCAN+rVV10": [0.36, 0.76, 4.6, 5.8, 6.7], "optB88-vdW": [0.39, 0.82, 3.9, 5.3, 6.2], "RPBE": [0.72, 1.11, 0.9, 2.7, 4.0], "bonds_at_the_saddle": "N–H 1.33 Å, N–H 1.31 Å", "log10_prefactor": 12.5}, {"step": "Hf(MeCp)* + NH2* → Hf(MeCp)(NH2)*", "times": "3", "rev-vdW-DF2": [-1.22, 0.26, 10.3, 10.7, 11.0], "r²SCAN+rVV10": [-1.11, 0.35, 9.3, 10.0, 10.4], "optB88-vdW": [-1.15, 0.27, 10.2, 10.7, 11.0], "RPBE": [-0.87, 0.37, 9.1, 9.8, 10.3], "bonds_at_the_saddle": "Hf–N 3.22 Å", "log10_prefactor": 13.0}, {"step": "Hf(MeCp)(NH2)* → Hf(MeCp)(NH)* + H*", "times": "3", "rev-vdW-DF2": [-0.21, 0.71, 6.5, 7.6, 8.3], "r²SCAN+rVV10": [-0.43, 0.74, 6.2, 7.3, 8.1], "optB88-vdW": [-0.38, 0.72, 6.4, 7.5, 8.3], "RPBE": [-0.27, 0.83, 5.2, 6.5, 7.4], "bonds_at_the_saddle": "N–H 1.40 Å", "log10_prefactor": 13.8}, {"step": "Hf(MeCp)(NH)* → Hf(MeCp)N* + H*", "times": "3", "rev-vdW-DF2": [0.56, 1.01, 3.1, 4.8, 5.9], "r²SCAN+rVV10": [0.35, 1.01, 3.1, 4.7, 5.9], "optB88-vdW": [0.4, 1.03, 2.8, 4.6, 5.8], "RPBE": [0.49, 1.06, 2.5, 4.3, 5.5], "bonds_at_the_saddle": "N–H 1.46 Å", "log10_prefactor": 13.6}, {"step": "Hf(MeCp)N* → HfN* + (MeCp)*", "times": "3", "note": "Its top is the highest of several saddles.", "rev-vdW-DF2": [0.58, 1.03, 1.8, 3.7, 5.0], "r²SCAN+rVV10": [0.64, 1.12, 0.9, 2.9, 4.3], "optB88-vdW": [0.53, 0.97, 2.5, 4.2, 5.5], "RPBE": [0.79, 1.3, -1.0, 1.3, 3.0], "bonds_at_the_saddle": "Hf–C 3.77 Å", "log10_prefactor": 12.8}, {"step": "(MeCp)* → cyclo[C(CH2)CHCHCHCH]* + H*", "times": "6", "rev-vdW-DF2": [-0.34, 1.12, 2.0, 3.8, 5.0], "r²SCAN+rVV10": [-0.68, 1.06, 2.6, 4.3, 5.5], "optB88-vdW": [-0.49, 1.11, 2.1, 3.9, 5.1], "RPBE": [-0.34, 1.29, 0.1, 2.2, 3.7], "bonds_at_the_saddle": "C–H 1.63 Å", "log10_prefactor": 13.6}, {"step": "cyclo[C(CH2)CHCHCHCH]* → cyclo[C(CH2)CHCHCHCH](g)", "times": "6", "rev-vdW-DF2": [3.27, 3.27, -17.0, -11.0, -6.8], "r²SCAN+rVV10": [3.9, 3.9, -23.7, -16.5, -11.5], "optB88-vdW": [3.44, 3.44, -18.8, -12.5, -8.1], "RPBE": [1.99, 1.99, -3.4, 0.2, 2.7], "log10_prefactor": 17.7}, {"step": "HfN* → HfN(s), as at a kink, with no saddle by assumption", "times": "3", "reaction_energy_eV": {"rev-vdW-DF2": -3.27, "r²SCAN+rVV10": -3.31, "optB88-vdW": -3.12, "RPBE": -2.89}}, {"step": "3 HfN(s) + N* → Hf3N4(s)", "reaction_energy_eV": {"rev-vdW-DF2": -1.29, "r²SCAN+rVV10": -1.35, "optB88-vdW": -1.24, "RPBE": -0.97}}, {"step": "NH* + H* → NH2*", "times": "2", "rev-vdW-DF2": [-0.66, 1.21, 0.0, 2.2, 3.8], "r²SCAN+rVV10": [-0.42, 1.47, -2.7, 0.0, 1.9], "optB88-vdW": [-0.47, 1.34, -1.4, 1.1, 2.8], "RPBE": [-0.33, 1.38, -1.8, 0.7, 2.5], "bonds_at_the_saddle": "N–H 1.61 Å", "log10_prefactor": 12.9}, {"step": "2 H* → H2*", "times": "11", "rev-vdW-DF2": [0.57, 1.15, 0.9, 3.0, 4.5], "r²SCAN+rVV10": [0.92, 1.37, -1.5, 1.1, 2.9], "optB88-vdW": [0.73, 1.28, -0.5, 1.8, 3.5], "RPBE": [0.76, 1.35, -1.2, 1.3, 3.0], "bonds_at_the_saddle": "H–H 1.17 Å", "log10_prefactor": 13.1}, {"step": "H2* → H2(g)", "times": "11", "rev-vdW-DF2": [0.15, 0.15, 12.4, 12.5, 12.6], "r²SCAN+rVV10": [0.22, 0.22, 11.7, 11.9, 12.1], "optB88-vdW": [12.3, 12.5, 12.5], "RPBE": [-0.05, 0.0, 13.0, 13.1, 13.1], "log10_prefactor": 13.9}]}, {"dose": "N2H4", "sum": "8/3 N2H4(g) → 4/3 H2(g) + 4/3 NH3(g) + 4 NH*", "steps": [{"step": "N2H4(g) → N2H4*", "times": "8/3", "rev-vdW-DF2": [-1.44, 0.0, 5.2, 5.1, 5.1], "r²SCAN+rVV10": [-1.6, 0.0, 5.2, 5.1, 5.1], "optB88-vdW": [-1.5, 0.0, 5.2, 5.1, 5.1], "RPBE": [-0.61, 0.0, 5.2, 5.1, 5.1]}, {"step": "N2H4* → NH2NH* + H*", "times": "8/3", "rev-vdW-DF2": [-0.71, 0.67, 7.0, 8.0, 8.7], "r²SCAN+rVV10": [-1.02, 0.65, 7.3, 8.2, 8.9], "optB88-vdW": [-0.89, 0.71, 6.6, 7.7, 8.4], "RPBE": [-0.9, 0.72, 6.5, 7.6, 8.4], "bonds_at_the_saddle": "N–H 1.39 Å", "log10_prefactor": 13.9}, {"step": "NH2NH* → NH2* + NH*", "times": "8/3", "rev-vdW-DF2": [-1.36, 0.67, 7.0, 8.2, 9.0], "r²SCAN+rVV10": [-1.69, 0.71, 6.6, 7.8, 8.7], "optB88-vdW": [-1.54, 0.59, 7.9, 8.9, 9.6], "RPBE": [-1.55, 0.64, 7.4, 8.5, 9.3], "bonds_at_the_saddle": "N–N 1.89 Å", "log10_prefactor": 14.1}, {"step": "2 NH2* → NH3* + NH*", "times": "4/3", "rev-vdW-DF2": [1.08, 1.08, 3.5, 5.6, 7.1], "r²SCAN+rVV10": [1.15, 1.15, 2.7, 5.0, 6.6], "optB88-vdW": [1.06, 1.06, 3.7, 5.8, 7.3], "RPBE": [0.8, 0.8, 6.5, 8.1, 9.2], "bonds_at_the_saddle": "N–H 1.41 Å, N–H 1.25 Å", "log10_prefactor": 15.1}, {"step": "NH3* → NH3(g)", "times": "4/3", "rev-vdW-DF2": [1.07, 1.07, 4.5, 6.3, 7.5], "r²SCAN+rVV10": [1.17, 1.17, 3.4, 5.4, 6.7], "optB88-vdW": [1.11, 1.11, 4.1, 5.9, 7.2], "RPBE": [0.59, 0.59, 9.6, 10.5, 11.1], "log10_prefactor": 15.7}, {"step": "2 H* → H2*", "times": "4/3", "values": "as above"}, {"step": "H2* → H2(g)", "times": "4/3", "values": "as above"}]}]}, "competing_reactions": {"fastest_steps_of_each_reactant_and_ligand": {"Hf(CH3O)(MeCp)2(CH3)*": [{"step": "Hf(CH3O)(MeCp)2(CH3)* → Hf(CH3O)(MeCp)(CH3)* + (MeCp)*", "values": "as above"}, {"step": "Hf(CH3O)(MeCp)2(CH3)* → Hf(CH3O)(MeCp)2* + CH3*", "note": "Its top is the highest of several saddles.", "rev-vdW-DF2": [0.79, 3.4, 4.9, 6.0], "r²SCAN+rVV10": [-0.28, 0.76, 3.7, 5.2, 6.2], "optB88-vdW": [-0.18, 0.78, 3.5, 5.0, 6.1], "RPBE": [-0.3, 0.96, 1.6, 3.4, 4.7], "bonds_at_the_saddle": "Hf–C 4.08 Å", "log10_prefactor": 11.9}, {"step": "Hf(CH3O)(MeCp)2(CH3)* → Hf(CH3O)(MeCp)2(CH2)* + H*", "rev-vdW-DF2": [0.09, 1.1, 2.5, 4.3, 5.6], "r²SCAN+rVV10": [-0.13, 1.1, 2.5, 4.3, 5.6], "optB88-vdW": [-0.06, 1.07, 2.8, 4.6, 5.8], "RPBE": [-0.2, 1.16, 1.9, 3.8, 5.1], "bonds_at_the_saddle": "C–H 1.75 Å", "log10_prefactor": 14.0}, {"step": "Hf(CH3O)(MeCp)2(CH3)* → Hf(CH3O)(MeCp)2(CH3)(g)", "rev-vdW-DF2": [2.26, 2.26, -4.4, -0.2, 2.7], "r²SCAN+rVV10": [2.85, 2.85, -10.6, -5.3, -1.7], "optB88-vdW": [2.52, 2.52, -7.1, -2.5, 0.8], "RPBE": [-0.3, 0.0, 13.0, 13.1, 13.1], "log10_prefactor": 19.7}], "N2H4*": [{"step": "N2H4* → 2 NH2*", "rev-vdW-DF2": [-2.72, 0.23, 11.7, 12.0, 12.2], "r²SCAN+rVV10": [-3.13, 0.28, 11.2, 11.6, 11.9], "optB88-vdW": [-2.89, 0.19, 12.2, 12.4, 12.6], "RPBE": [-2.78, 0.22, 11.8, 12.1, 12.3], "bonds_at_the_saddle": "N–N 1.69 Å", "log10_prefactor": 14.0}, {"step": "N2H4* → NH2NH* + H*", "values": "as above"}, {"step": "N2H4* + CH3O* → CH3OH* + NH2NH*", "rev-vdW-DF2": [0.67, 0.67, 5.3, 6.5, 7.4], "r²SCAN+rVV10": [0.69, 0.7, 5.0, 6.3, 7.2], "optB88-vdW": [0.67, 0.67, 5.4, 6.6, 7.4], "RPBE": [0.69, 0.73, 4.7, 6.0, 6.9], "bonds_at_the_saddle": "N–H 3.35 Å, H–O 0.98 Å", "log10_prefactor": 12.4}, {"step": "N2H4* → N2H4(g)", "rev-vdW-DF2": [1.44, 1.44, 2.5, 5.0, 6.8], "r²SCAN+rVV10": [1.6, 1.6, 0.9, 3.7, 5.6], "optB88-vdW": [1.5, 1.5, 2.0, 4.6, 6.4], "RPBE": [0.61, 0.61, 11.4, 12.4, 13.0], "log10_prefactor": 17.7}], "CH3*": [{"step": "CH3* → CH2* + H*", "values": "as above"}, {"step": "CH3* → CH3(g)", "rev-vdW-DF2": [2.48, 2.48, -10.1, -5.7, -2.7], "r²SCAN+rVV10": [2.57, 2.57, -11.0, -6.5, -3.3], "optB88-vdW": [2.55, 2.55, -10.9, -6.4, -3.2], "RPBE": [2.18, 2.18, -6.9, -3.1, -0.4], "log10_prefactor": 16.1}], "(MeCp)*": [{"step": "(MeCp)* → cyclo[C(CH2)CHCHCHCH]* + H*", "values": "as above"}], "CH3O*": [{"step": "N2H4* + CH3O* → CH3OH* + NH2NH*", "values": "as above"}, {"step": "CH3O* → HCHO* + H*", "values": "as above"}, {"step": "CH3O* → CH3* + O*", "rev-vdW-DF2": [-0.44, 1.99, -8.1, -4.5, -2.0], "r²SCAN+rVV10": [-0.76, 2.04, -8.6, -5.0, -2.4], "optB88-vdW": [-0.63, 1.93, -7.4, -4.0, -1.6], "RPBE": [-0.71, 2.11, -9.4, -5.6, -3.0], "bonds_at_the_saddle": "C–O 1.96 Å", "log10_prefactor": 13.0}]}, "the_precursor_alone": {"about": "One dose and purge of the precursor on the clean face at 400 °C, in rev-vdW-DF2's simulation.", "gases_given_off_less_taken_up_per_nm2": {"H2(g)": 8.9, "cyclo[C(CH2)CHCHCHCH](g)": 3.5, "Hf(CH3O)(MeCp)2(CH3)(g)": -3.0, "CO(g)": 3.0, "C2H4(g)": 1.3, "CH3(g)": 0.39, "CH4(g)": 0.033}, "left_on_each_nm2": {"Hf*": 2.9, "cyclo[C(CH2)CHCHCHCH]*": 2.5}, "one_of_its_routes": "Hf(CH3O)(MeCp)2(CH3)(g) → Hf* + 2 cyclo[C(CH2)CHCHCHCH](g) + 1/2 C2H4(g) + CO(g) + 3 H2(g)", "steps": [{"step": "Hf(CH3O)(MeCp)2(CH3)(g) → Hf(CH3O)(MeCp)2(CH3)*", "values": "as above"}, {"step": "Hf(CH3O)(MeCp)2(CH3)* → Hf(CH3O)(MeCp)(CH3)* + (MeCp)*", "values": "as above"}, {"step": "Hf(CH3O)(MeCp)(CH3)* → Hf(MeCp)(CH3)* + CH3O*", "values": "as above"}, {"step": "Hf(MeCp)(CH3)* → Hf(MeCp)* + CH3*", "values": "as above"}, {"step": "Hf(MeCp)* → Hf(cyclo[C(CH2)CHCHCHCH])* + H*", "rev-vdW-DF2": [-0.35, 0.79, 5.7, 6.9, 7.8], "r²SCAN+rVV10": [-0.5, 0.92, 4.3, 5.7, 6.8], "optB88-vdW": [-0.42, 0.84, 5.1, 6.4, 7.4], "RPBE": [-0.13, 0.98, 3.7, 5.2, 6.3], "bonds_at_the_saddle": "C–H 1.44 Å", "log10_prefactor": 13.8}, {"step": "Hf(cyclo[C(CH2)CHCHCHCH])* → Hf* + cyclo[C(CH2)CHCHCHCH]*", "note": "Its top is the highest of several saddles.", "rev-vdW-DF2": [1.19, 1.75, -5.2, -2.0, 0.2], "r²SCAN+rVV10": [1.0, 1.62, -3.8, -0.9, 1.1], "optB88-vdW": [0.99, 1.56, -3.2, -0.4, 1.6], "RPBE": [1.6, 2.13, -9.2, -5.4, -2.7], "bonds_at_the_saddle": "Hf–C 3.29 Å", "log10_prefactor": 13.4}, {"step": "(MeCp)* → cyclo[C(CH2)CHCHCHCH]* + H*", "values": "as above"}, {"step": "cyclo[C(CH2)CHCHCHCH]* → cyclo[C(CH2)CHCHCHCH](g)", "times": "2", "values": "as above"}, {"step": "CH3O* → HCHO* + H*", "values": "as above"}, {"step": "HCHO* → HCO* + H*", "values": "as above"}, {"step": "HCO* → CO* + H*", "values": "as above"}, {"step": "CO* → CO(g)", "values": "as above"}, {"step": "CH3* → CH2* + H*", "values": "as above"}, {"step": "2 CH2* → C2H4*", "times": "1/2", "values": "as above"}, {"step": "C2H4* → C2H4(g)", "times": "1/2", "values": "as above"}, {"step": "2 H* → H2*", "times": "3", "values": "as above"}, {"step": "H2* → H2(g)", "times": "3", "values": "as above"}]}, "by_thermodynamics": {"about": "Each reactant's most favourable overall reaction by itself or with the film, whatever its rate, among the calculated solids and this network's gases, by rev-vdW-DF2's free energy at 300 °C.", "Hf(CH3O)(MeCp)2(CH3)": {"reaction": "Hf(CH3O)(MeCp)2(CH3)(g) → 1/2 HfO2(s) + 1/2 HfC(s) + 17/2 C(s) + 5 CH4(g)", "electronic energy, and free energy at 200, 300 and 400 °C with each gas at 1 bar, in eV": {"rev-vdW-DF2": [-6.5, -8.83, -9.25, -9.66], "r²SCAN+rVV10": [-6.78, -9.12, -9.54, -9.95], "optB88-vdW": [-6.64, -8.98, -9.4, -9.8], "RPBE": [-5.57, -7.91, -8.33, -8.73]}, "agreement": "The functionals agree on the sign at 300 °C, where they differ by up to 1.21 eV, or 13% of its mean size."}, "N2H4": {"reaction": "6 HfN(s) + N2H4(g) → 2 Hf3N4(s) + 2 H2(g)", "electronic energy, and free energy at 200, 300 and 400 °C with each gas at 1 bar, in eV": {"rev-vdW-DF2": [-2.04, -2.77, -2.83, -2.89], "r²SCAN+rVV10": [-2.75, -3.48, -3.53, -3.6], "optB88-vdW": [-2.42, -3.15, -3.21, -3.27], "RPBE": [-1.13, -1.86, -1.92, -1.98]}, "agreement": "The functionals agree on the sign at 300 °C, where they differ by up to 1.61 eV, or 56% of its mean size."}}, "decomposition_in_the_gas": {"method": "Single points in Gaussian bases in our DFT code, on PBE0-D3(BJ) structures, for the single steps that a search with the learned potential OrbMol-v2 found likeliest. Saddles have transition-state theory's rates, and bonds that break without one a ceiling, from rejoining at every collision. The rates are for 10 Pa of the vapour in 100 Pa of N2, and are forward ones alone, so less is lost where the products rejoin. Surfaces, chains and routes of several steps aren't counted, and can be far faster. Against 5 measured rates of silanes' and aluminium alkyls' eliminations at high pressure, the rates were off by a mean factor of 18.1 in ωB97M-V, 19.8 in PBE0-D3(BJ) and 86.0 in r²SCAN-D4. As free-energy barriers, in ωB97M-V, 8 differences between them of over 0.2 eV (0.68 on average) were 29% off, and 100% had the right sign. So ωB97M-V missed our pass mark (tenfold, with differences under 50% off and 85% right in sign). No transition metal's rate was checked, nor the slowing at low pressure. These rates aren't in the simulation.", "Hf(CH3O)(MeCp)2(CH3)": {"fastest_at_400_°C": "Hf(CH3O)(MeCp)2(CH3) → Hf(HCHO)(MeCp)2 + CH4", "log10 of the calculated channels' forward rate per second at 200, 300 and 400 °C": {"ωB97M-V": [-6.5, -3.2, -0.9], "PBE0-D3(BJ)": [-4.5, -1.6, 0.5], "r²SCAN-D4": [-4.0, -1.2, 0.8], "ωB97M(2)": [-5.5, -2.4, -0.2]}}, "N2H4": {"fastest_at_400_°C": "N2H4 → 2 NH2", "doubts": ["The total lacks N2H4 → NHNH + H2, which has no rate but may be faster."], "log10 of a ceiling on the calculated channels' forward rate per second at 200, 300 and 400 °C": {"ωB97M-V": [-16.7, -11.6, -8.0], "PBE0-D3(BJ)": [-16.1, -11.1, -7.6], "r²SCAN-D4": [-13.5, -9.0, -5.9], "ωB97M(2)": [-16.8, -11.7, -8.1], "CCSD(T)": [-15.6, -10.7, -7.3]}}}}, "simulated_growth": {"about": "Simulated every 25 °C. Growth is the metal's atoms a nm² in the last cycle, and counts from 0.15. It's unlimited, as in chemical vapour deposition, if it's over 30 or if a dose of the precursor by itself still deposits over a quarter as much after 200 to 1,900 s of it, on the shared steps, which lack any traps or routes that this cycle's add. That deposit may then still be changing, by tenfold or more. What one reactant deposits otherwise is named at about that share, and etching is a net loss of the metal. Such rates assume an endless supply of gas. Self-limited growth needn't be saturated, since the cycle may clear the residues that stop a reactant by itself. A window is where growth is self-limited, the metal's share of the deposit is within 9 at.% of the film's, the precursor doesn't go on depositing with its residues, and no foreign solid is named. One is named only if it's favoured at the end of every dose (in unlimited growth, of the precursor's), among the elements and the incomplete set of compounds, nearly all binary, that were calculated. The face also has to hold over one atom a nm² of each of its foreign elements, even if only in whole ligands, so a solid may be favoured within a window too. Of several, the one that gains most for each of its atoms is named, though another may be more stable. Here a deposit with over 7 N for 6 Hf is off the film's composition too, since Hf3N4 would otherwise count as HfN. All four functionals put every checked deposition from a halide, a carbonyl or RuO4 too far uphill, by about half of its enthalpy's mean size, so a lack of growth, or etching, may be false even where they agree.", "doubt": "On a nitride the model has only some of the states through which a real cycle may run, and the metal has to lose its halogens and organic ligands before it joins the film. That can decide the outcome, so a lack of growth may be false. In rev-vdW-DF2 a deposit of another composition grows at 325 to 650 °C, which doesn't count as the film. At 325 °C the solids gain 1.3 N for each Hf. Any metal from the precursor by itself grows at this compound face's rates, though it would soon cover the face, so such growth may be false. As the precursor lands, a ligand already lets go of much of its hold on the metal, so its binding includes that, and its first barriers aren't those of the whole molecule. Whether a search finds such a form is partly chance, and can make similar precursors' binding differ by over 2 eV. The precursor's carbon has no sink in the model's main runs, so any that stays shuts the face, and limits the growth by assumption. A lack of deposition by the precursor alone, or a window's upper end, is therefore no sign that it's stable. In the other limit, if its carbon can also become graphite with no barrier, which may be too easy, the precursor alone first goes on depositing at 325 °C in rev-vdW-DF2. Only bare C atoms and chains become graphite, so any other fragments can jam the face, and delay that by over 100 K. Near or below the simulated amounts of NH2*, DFT's layers rebuild the face or react, so their saturation is unsure, and a real face may go on reacting.", "rev-vdW-DF2": {"outcomes": {"50 to 300 °C": "no growth of HfN, with solid C favoured", "325 to 525 °C": "unlimited growth, off the film's composition, with solid C favoured", "550 to 650 °C": "unlimited growth, off the film's composition, with solid HfC favoured"}, "°C": [100, 150, 200, 250, 300, 350, 400], "Hf in a cycle": [0, 0, 0, 0.0095, 0.088, 0.6, 2.3], "N in a cycle": [0, 0.0072, 0, 0.013, 0.12, 0.8, 3.0], "Hf from the precursor alone, with no sink for its carbon": [0, 0, 0, 0, 0.042, 0.46, 2.1], "Hf from the precursor alone, if its residues can form solids, and its carbon graphite, with no barrier": [0, 0, 0, 0, 0.043, 0.46, 2.1], "C left in broken ligands by its first dose": [4.4, 6.5, 6.5, 7.0, 11, 16, 16], "at_300_°C_where_the_cycles_give_no_growth": {"left_on_each_nm2": {"cyclo[C(CH2)CHCHCHCH]*": 2.6, "NH2*": 2.3, "NH*": 1.8}, "most_limiting_step": "cyclo[C(CH2)CHCHCHCH]* → cyclo[C(CH2)CHCHCHCH](g), in the dose and purge of Hf(CH3O)(MeCp)2(CH3). Its barrier on the bare face is 3.27 eV. Made ten times faster both ways, it raises the growth a few cycles later from 0.088 to 0.24, the most of 36 tried that pile up no residue. Over the last 20 of 200 more cycles the mean growth is 0.24 with that haste, and 0.088 without."}}, "r²SCAN+rVV10": {"outcomes": {"50 to 350 °C": "no growth of HfN, with solid C favoured", "375 to 475 °C": "unlimited growth, off the film's composition, with solid C favoured", "500 °C": "unlimited growth, off the film's composition, with solid C favoured; a dose converts or removes nearly all of the main solid within reach, so the amounts may depend on that assumed depth", "525 to 600 °C": "unlimited growth, off the film's composition, with solid HfC favoured; a dose converts or removes nearly all of the main solid within reach, so the amounts may depend on that assumed depth", "625 to 650 °C": "unlimited growth, off the film's composition, with solid HfC favoured"}, "°C": [100, 150, 200, 250, 300, 350, 400], "Hf in a cycle": [0, 0, 0, 0, 0.0096, 0.065, 0.43], "N in a cycle": [0, 0, 0, 0, 0.013, 0.086, 0.58], "Hf from the precursor alone, with no sink for its carbon": [0, 0, 0, 0, 0, 0.069, 0.45], "Hf from the precursor alone, if its residues can form solids, and its carbon graphite, with no barrier": [0, 0, 0, 0, 0, 0.069, 0.46], "C left in broken ligands by its first dose": [6.4, 6.6, 6.6, 7.2, 13, 15, 16], "at_350_°C_where_the_cycles_give_no_growth": {"left_on_each_nm2": {"NH*": 4.1, "cyclo[C(CH2)CHCHCHCH]*": 2.6, "NH2*": 1.6, "H*": 0.13}, "most_limiting_step": "cyclo[C(CH2)CHCHCHCH]* → cyclo[C(CH2)CHCHCHCH](g), in the dose and purge of Hf(CH3O)(MeCp)2(CH3). Its barrier on the bare face is 3.90 eV. Made ten times faster both ways, it raises the growth a few cycles later from 0.065 to 0.18, the most of 35 tried that pile up no residue. Over the last 20 of 200 more cycles the mean growth is 0.18 with that haste, and 0.065 without."}}, "optB88-vdW": {"outcomes": {"50 to 300 °C": "no growth of HfN, with solid C favoured", "325 to 475 °C": "unlimited growth, off the film's composition, with solid C favoured", "500 to 650 °C": "unlimited growth, off the film's composition, with solid HfC favoured"}, "°C": [100, 150, 200, 250, 300, 350, 400], "Hf in a cycle": [0, 0, 0, 0.0096, 0.083, 0.74, 3.5], "N in a cycle": [0, 0.0082, 0, 0.013, 0.11, 0.99, 4.7], "Hf from the precursor alone, with no sink for its carbon": [0, 0, 0, 0, 0.08, 0.74, 3.5], "Hf from the precursor alone, if its residues can form solids, and its carbon graphite, with no barrier": [0, 0, 0, 0, 0.08, 0.74, 3.5], "C left in broken ligands by its first dose": [5.1, 6.5, 6.6, 7.8, 15, 16, 15], "at_300_°C_where_the_cycles_give_no_growth": {"left_on_each_nm2": {"NH*": 3.5, "cyclo[C(CH2)CHCHCHCH]*": 2.6, "NH2*": 2.5, "H*": 0.081}, "most_limiting_step": "cyclo[C(CH2)CHCHCHCH]* → cyclo[C(CH2)CHCHCHCH](g), in the dose and purge of Hf(CH3O)(MeCp)2(CH3). Its barrier on the bare face is 3.44 eV. Made ten times faster both ways, it raises the growth a few cycles later from 0.083 to 0.23, the most of 34 tried that pile up no residue. Over the last 20 of 200 more cycles the mean growth is 0.23 with that haste, and 0.083 without."}}, "RPBE": {"outcomes": {"50 to 650 °C": "no growth of HfN"}, "°C": [100, 150, 200, 250, 300, 350, 400], "Hf in a cycle": [0, 0, 0, 0, 0, 0, 0], "N in a cycle": [0, 0, 0, 0, 0, 0, 0], "Hf from the precursor alone, with no sink for its carbon": [0, 0, 0, 0, 0, 0, 0], "Hf from the precursor alone, if its residues can form solids, and its carbon graphite, with no barrier": [0, 0, 0, 0, 0, 0, 0], "C left in broken ligands by its first dose": [0, 0, 0, 0, 0, 0, 0], "at_400_°C_where_the_cycles_give_no_growth": {"left_on_each_nm2": {"NH*": 0.51}, "most_limiting_step": "Hf(CH3O)(MeCp)2(CH3)* → Hf(CH3O)(MeCp)(CH3)* + (MeCp)*, in the dose and purge of Hf(CH3O)(MeCp)2(CH3). Its barrier on the bare face is 0.24 eV. Made ten times faster both ways, it raises the growth a few cycles later from 3.1e-06 to 2.7e-05, the most of 36 tried that pile up no residue. Over the last 20 of 200 more cycles the mean growth is 2.7e-05 with that haste, and 3.1e-06 without."}}, "rev-vdW-DF2, if every adsorbate crowds every other": {"50 to 150 °C": "no growth of HfN", "175 to 275 °C": "no growth of HfN, with solid HfO2 favoured", "300 to 325 °C": "self-limited growth, off the film's composition, with solid HfO2 favoured", "350 °C": "self-limited growth, off the film's composition", "375 to 400 °C": "unlimited growth, off the film's composition, with solid C favoured", "425 °C": "unlimited growth, off the film's composition, with solid C favoured; a dose converts or removes nearly all of the main solid within reach, so the amounts may depend on that assumed depth", "450 to 525 °C": "unlimited growth, off the film's composition, with solid C favoured", "550 °C": "unlimited growth, off the film's composition, with solid HfC favoured", "575 to 650 °C": "unlimited growth, off the film's composition, with solid HfC favoured; the precursor by itself deposits more if its residues can form HfO2"}}, "one_simulated_cycle": {"about": "Cycle 20 of rev-vdW-DF2's simulation at 325 °C, on each nm². Only the largest amounts are given.", "doses": [{"dose": "Hf(CH3O)(MeCp)2(CH3)", "gases_given_off_less_taken_up": {"NH3(g)": 0.63, "H2(g)": 0.59, "cyclo[C(CH2)CHCHCHCH](g)": 0.49, "Hf(CH3O)(MeCp)2(CH3)(g)": -0.25, "CO(g)": 0.25, "C2H4(g)": 0.12, "N2(g)": 0.063}, "left_after_its_purge": {"cyclo[C(CH2)CHCHCHCH]*": 2.6, "NH*": 0.2, "NH2*": 0.083}, "change_in_solids": {"Hf3N4(s)": 0.083}}, {"dose": "N2H4", "gases_given_off_less_taken_up": {"NH3(g)": 26000, "N2H4(g)": -22000, "N2(g)": 8700, "H2(g)": 4100, "MeCpH(g)": 0.0055}, "left_after_its_purge": {"cyclo[C(CH2)CHCHCHCH]*": 2.6, "NH*": 0.79, "NH2*": 0.57}, "change_in_solids": {}}]}, "simulated_window_up_to_400_°C": {"rev-vdW-DF2": "none", "r²SCAN+rVV10": "none", "optB88-vdW": "none", "RPBE": "none", "agreement": "No functional has one.", "rev-vdW-DF2, if every adsorbate crowds every other": "none", "rev-vdW-DF2, if the steps whose tops weren't found have no barrier": "none"}}